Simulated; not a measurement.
{"conductor": "CoSi2 (fluorite)", "boundary": "Σ9 (221)[1-10] symmetric tilt boundary", "disorientation_deg": 38.9, "guest": "S in place of Si", "series": ["The resistance that guests add to the Σ9 (221)[1-10] symmetric tilt boundary of CoSi2 (fluorite)", "The resistance that S adds to conductors' grain boundaries"], "method": "Landauer transmission at zero bias between two semi-infinite perfect crystals, from plane-wave PAW DFT in our DFT code, in r²SCAN, PBEsol and LAK (the meta-GGA of Lebeda, Aschebrock and Kümmel), all on one structure. The junction's potential comes from a slab of 166 atoms, with about 15 Å or more of each crystal, k-points that span 38 Å or more, a Gaussian smearing of 0.1 eV and no search for lower electronic states. Each crystal's potential comes from a bulk run of its own. The plane waves fade out smoothly around 510 eV in r²SCAN, 390 eV in PBEsol and 570 eV in LAK. The conductance per area, G, is averaged over the electrons' energies at 300 K, with the atoms at rest, and is summed over 520 inequivalent k-points in r²SCAN, which the program refined. With G₁ and G₂ the perfect crystals' ballistic conductances, the specific resistance is 1/G − (1/G₁ + 1/G₂)/2, a formula that takes the arriving electrons' directions to be randomised. 1 fΩ m² is 10⁻¹⁵ Ω m². Those sizes and methods are of the cell with 2.36 guests per nm². The clean boundary has the same cutoffs, in its own repeat.", "structure_found_by": "The clean boundary is flat, ordered and at 0 K. 718 trials on interatomic potentials, ranked by the learned potential PET-MAD, proposed its forms, at the crystal's own composition. r²SCAN relaxed the best in a periodic bicrystal, whose boundaries are about 12 Å apart, and this is the lowest that ended soundly, or the simplest that ties with it. It was then set between two perfect crystals at r²SCAN's lattice, which were held at the offset of that bicrystal's grains, and r²SCAN relaxed the 19 Å between them again, in a slab with about 7 Å or more of each. At 0.79 guests per nm², a learned potential proposed the guest's sites, r²SCAN relaxed 6 of them, and the lowest sound one was taken. Each denser cell starts from that site in a smaller repeat, with no new search, so it needn't be the lowest form at its coverage, and whether it would form wasn't calculated. Every cell was relaxed as a bicrystal with guests at one of its two boundaries, whose grains could part and slide, and then between perfect crystals as the clean one was. The guests are an ordered array, and not a random one. The dilute guest had no moment over 0.1 μB, so no cell has spin.", "tests": "On 15 ordered grain boundaries in 11 conductors, 25 Å of each crystal in the slab changed the resistance by at most 0.5%. Relaxing a region about 10 Å thicker around each of those boundaries changed its resistance by at most 2%. As a second code, SIESTA with TBtrans repeated 200 of our smaller ordered boundaries in PBEsol, on the same structures and by the same formula. Of those, 95 had a guest, and 183 were drawn at random. It gave no result on 2 more. Our DFT code's whole resistance differed from SIESTA's by a median 1.3%, and by at most 20%. In seven null tests, in which the guest was the host's own atom in a shaken supercell, the resistance came within 1.5% of the clean boundary's, and our margin for a real change is twice that. Without the refined run, what the guests add in the main method moved by a median 0.2% of the clean boundary's resistance, and by at most 3%, in 51 cells of 19 cases. A null test at copper's coherent twin was then 3.6% off, so without that run the margin is 7% at a boundary that reflects under a tenth.", "lab_check": "We found no usable measurement of what a known amount of an impurity adds to a boundary's resistance. On elemental metals' clean boundaries this method missed its lab check, as in earlier studies, since real polycrystals resisted up to several times as much.", "the_dilute_site": {"about": "In r²SCAN, PBEsol and RPBE, on r²SCAN's structures, scaled to each method's lattice, at a fixed length and at 0 K. A negative energy favours the boundary over the guest's lowest such site in the bulk. In 20 tests, twice the area moved such an energy by about 0.04 eV on average (3 to 6% of the mean size), and by 0.2 eV at most. The lab check above isn't of these energies.", "sort": "in place of Si", "distance_from_the_boundary's_plane_A": 0.19, "segregation_energy_eV": {"r²SCAN": -0.81, "PBEsol": -0.72, "RPBE": -0.75}}, "by_coverage": [{"guests_per_nm2": 0.79, "guests'_spacing_along_their_rows_and_between_those_A": [11.3, 11.2], "doubts": ["Some of these results are doubtful; see the notes after them."], "results": {"r²SCAN": {"specific_resistance_fOhm_m2": 1.91, "conductance_per_fOhm_m2": 0.3187, "perfect_crystal's_ballistic_conductance_per_fOhm_m2": 0.813, "percent_of_channels_reflected": 60.8, "program's_estimate_of_the_k_sum's_error_in_the_conductance_percent": 0.8}, "PBEsol": {"specific_resistance_fOhm_m2": 1.82, "conductance_per_fOhm_m2": 0.3289, "perfect_crystal's_ballistic_conductance_per_fOhm_m2": 0.82, "percent_of_channels_reflected": 59.9, "program's_estimate_of_the_k_sum's_error_in_the_conductance_percent": 0.6}, "LAK": {"specific_resistance_fOhm_m2": 1.97, "conductance_per_fOhm_m2": 0.3114, "perfect_crystal's_ballistic_conductance_per_fOhm_m2": 0.806, "percent_of_channels_reflected": 61.4, "program's_estimate_of_the_k_sum's_error_in_the_conductance_percent": 0.8}}, "clean_boundary's_specific_resistance_fOhm_m2": {"r²SCAN": 1.98, "PBEsol": 1.9, "LAK": 2.05}, "added_resistance_fOhm_m2": {"r²SCAN": -0.07, "PBEsol": -0.07, "LAK": -0.08}, "added_as_percent_of_the_clean": {"r²SCAN": -4, "PBEsol": -4, "LAK": -4}, "agreement": "All 3 methods with a value have it lower the resistance, by 4%.", "in_r²SCAN": {"guest's_neighbours_within_1.25_times_its_shortest_bonds_A": {"Co": [2.13, 2.18, 2.18], "Si": [2.23, 2.68, 2.68]}, "widening_over_the_clean_boundary_A": 0.0, "grains'_slide_from_the_start_A": 0.05, "largest_change_in_a_distance_under_3.5_A_from_the_start_A": 0.02, "guest's_Bader_charge_e": -0.91}, "notes_on_the_results": {"doubts": ["In r²SCAN and PBEsol and LAK this cell or the clean one lacks the second, refined self-consistent run, so their difference is less sure."]}}, {"guests_per_nm2": 2.36, "guests'_spacing_along_their_rows_and_between_those_A": [3.8, 11.3], "doubts": ["Some of these results are doubtful; see the notes after them."], "results": {"r²SCAN": {"specific_resistance_fOhm_m2": 1.86, "conductance_per_fOhm_m2": 0.3237, "perfect_crystal's_ballistic_conductance_per_fOhm_m2": 0.812, "percent_of_channels_reflected": 60.1, "program's_estimate_of_the_k_sum's_error_in_the_conductance_percent": 0.7}, "PBEsol": {"specific_resistance_fOhm_m2": 1.79, "conductance_per_fOhm_m2": 0.3323, "perfect_crystal's_ballistic_conductance_per_fOhm_m2": 0.819, "percent_of_channels_reflected": 59.5, "program's_estimate_of_the_k_sum's_error_in_the_conductance_percent": 0.6}, "LAK": {"specific_resistance_fOhm_m2": 1.9, "conductance_per_fOhm_m2": 0.3183, "perfect_crystal's_ballistic_conductance_per_fOhm_m2": 0.807, "percent_of_channels_reflected": 60.5, "program's_estimate_of_the_k_sum's_error_in_the_conductance_percent": 0.7}}, "clean_boundary's_specific_resistance_fOhm_m2": {"r²SCAN": 1.98, "PBEsol": 1.9, "LAK": 2.05}, "added_resistance_fOhm_m2": {"r²SCAN": -0.12, "PBEsol": -0.11, "LAK": -0.15}, "added_as_percent_of_the_clean": {"r²SCAN": -6, "PBEsol": -6, "LAK": -7}, "agreement": "All 3 methods with a value have it lower the resistance, by 6% to 7%.", "in_r²SCAN": {"guest's_neighbours_within_1.25_times_its_shortest_bonds_A": {"Co": [2.14, 2.22, 2.22], "Si": [2.22, 2.69]}, "widening_over_the_clean_boundary_A": 0.01, "grains'_slide_from_the_start_A": 0.13, "largest_change_in_a_distance_under_3.5_A_from_the_start_A": 0.2, "guest's_Bader_charge_e": -0.92}, "notes_on_the_results": {"doubts": ["In r²SCAN and PBEsol and LAK this cell or the clean one lacks the second, refined self-consistent run, so their difference is less sure."]}}], "the_boundary": {"about": "In r²SCAN, for the clean boundary in the periodic bicrystal. A bond joins unlike atoms within 2.88 Å. An atom is disturbed if its neighbours lie, as a root mean square, over a tenth of the shortest bond from their places in either grain.", "lattice_constants_A": [5.316, 5.316, 5.316], "energy_J_m2": 0.974, "excess_volume_A3_per_A2": 0.09, "repeat's_area_A2": 42.4, "the_boundary's_plane_is": "a glide plane", "disturbed_atoms_per_nm2": 51.9, "net_bonds_missing_per_nm2": 9.4, "shortest_distances_A": {"bicrystal": {"Co–Co": 2.78, "Co–Si": 2.17, "Si–Si": 2.36}, "bulk": {"Co–Co": 3.76, "Co–Si": 2.3, "Si–Si": 2.66}}}, "structure_at_2.36_guests_per_nm2": {"guest's_place_among_the_atoms_between_counted_from_0": 31, "repeat_in_the_plane_A": [[3.7587, 0.0, 0.0], [0.0, 11.276, 0.0]], "lower_crystal": {"fills_the_heights_below_A": 2.93, "vectors_A": [[-3.7587, 0.0, 0.0], [0.0, -11.276, 0.0], [1.8793, 3.1322, 0.8859]], "atoms_A": [["Co", 2.81, 6.271, 4.037], ["Si", 2.81, 5.644, 6.252], ["Si", 2.81, 4.391, 10.682]]}, "atoms_between_A": [["Co", 0.931, 3.146, 3.15], ["Si", 2.81, 1.895, 3.583], ["Si", 0.93, 7.515, 3.6], ["Co", 2.81, 6.262, 4.043], ["Si", 0.93, 5.012, 4.511], ["Si", 2.81, 10.664, 4.483], ["Co", 0.93, 9.406, 4.911], ["Si", 2.81, 8.142, 5.369], ["Si", 0.93, 2.534, 5.369], ["Co", 2.809, 1.289, 5.797], ["Si", 0.93, 0.03, 6.21], ["Si", 2.809, 5.635, 6.261], ["Co", 0.93, 4.381, 6.752], ["Si", 0.93, 8.755, 7.103], ["Si", 2.809, 3.12, 7.189], ["Co", 2.809, 7.509, 7.595], ["Si", 2.809, 0.657, 8.007], ["Si", 0.93, 6.255, 8.082], ["Co", 0.929, 10.671, 8.389], ["Si", 2.809, 9.425, 8.844], ["Si", 0.93, 3.753, 8.949], ["Co", 2.809, 2.469, 9.463], ["Si", 2.809, 6.948, 9.772], ["Si", 0.929, 1.219, 9.846], ["Co", 0.93, 5.654, 10.38], ["Si", 0.929, 10.01, 10.487], ["Si", 2.809, 4.382, 10.518], ["Co", 2.808, 8.867, 11.141], ["Si", 0.929, 7.681, 11.418], ["Si", 2.806, 1.955, 11.724], ["Co", 0.928, 0.475, 12.018], ["S", 2.806, 10.617, 12.377], ["Si", 2.801, 5.165, 12.733], ["Co", 0.923, 6.311, 13.092], ["Si", 2.803, 7.628, 13.313], ["Si", 0.924, 2.062, 13.587], ["Co", 2.803, 3.217, 13.802], ["Si", 0.924, 4.455, 14.37], ["Si", 2.803, 10.25, 14.567], ["Co", 0.924, 0.19, 14.855], ["Si", 0.923, 7.011, 15.213], ["Si", 2.803, 1.429, 15.293], ["Co", 2.803, 8.282, 15.543], ["Si", 0.923, 9.515, 16.107], ["Si", 2.803, 3.892, 16.1], ["Co", 0.923, 5.132, 16.55], ["Si", 2.803, 6.409, 16.972], ["Si", 0.923, 0.779, 17.04], ["Co", 2.803, 2.033, 17.462], ["Si", 2.802, 8.89, 17.834], ["Si", 0.923, 3.279, 17.91], ["Co", 0.923, 10.14, 18.305], ["Si", 2.802, 0.126, 18.773], ["Si", 0.923, 5.774, 18.757], ["Co", 2.802, 7.037, 19.188], ["Si", 0.923, 8.277, 19.649], ["Si", 2.802, 2.648, 19.672], ["Co", 0.923, 3.907, 20.113], ["Si", 2.802, 5.161, 20.53], ["Si", 0.923, 10.778, 20.532], ["Co", 2.802, 0.756, 20.982], ["Si", 0.923, 2.011, 21.421], ["Si", 2.802, 7.648, 21.42], ["Co", 0.922, 8.899, 21.867]], "upper_crystal": {"fills_the_heights_above_A": 22.091, "vectors_A": [[3.7587, 0.0, 0.0], [0.0, 11.276, 0.0], [-1.8793, -3.1322, 0.8859]], "atoms_A": [["Co", 2.802, 9.528, 12.124], ["Si", 2.802, 10.154, 14.339], ["Si", 2.802, 11.407, 18.769]]}}, "run_times": ["r²SCAN relaxation between two leads, in our DFT code (112 atoms): 14 s on one H200.", "r²SCAN relaxation of a bicrystal and its third vector, in our DFT code, 4 runs (84 to 252 atoms): 21 to 544 s each on 32 vCPUs (AMD EPYC, AMD EPYC 9755, Intel Xeon).", "r²SCAN relaxation between two leads, in our DFT code, 2 runs (112 to 336 atoms): 83 to 1,603 s each on 32 vCPUs (AMD EPYC, AMD EPYC 9755).", "r²SCAN transmission in our DFT code (498 atoms): 857 s on one H100.", "PBEsol transmission in our DFT code (498 atoms): 695 s on one H100.", "LAK transmission in our DFT code (498 atoms): 2,479 s on one H100.", "r²SCAN transmission in our DFT code, 2 runs (166 atoms): 601 to 2,758 s each on 32 vCPUs (AMD EPYC, Intel Xeon).", "PBEsol transmission in our DFT code, 2 runs (166 atoms): 868 to 2,711 s each on 32 vCPUs (AMD EPYC 9755).", "LAK transmission in our DFT code, 2 runs (166 atoms): 1,229 to 2,749 s each on 32 vCPUs (AMD EPYC 9755, Intel Xeon)."]}